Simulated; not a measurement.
{"formula": "KGa3Br8", "space_group": "C2/m", "property": "refractive index and optical absorption", "method": {"name": "r²SCAN+rVV10 by independent particles, moved to HSE06's gap, without excitons, local fields, phonons or spin–orbit coupling", "program": "dft", "known_error": "In our tests on 54 crystals with direct gaps over 1.2 eV, it missed the refractive index measured below the gap by 3% on average, while Abbe numbers were about a quarter too high, and absorption near the edge was often only half the measured."}, "notes": ["The onsets rest on HSE06's gap, which is too narrow in such halides, and leave out excitons, which lower a real edge and so take back part of that error. In our tests on five, that gap lay from 1.5 eV under the measured edge of absorption to 0.3 above it.", "Coordinates of k are in the reciprocal axes of the conventional cell.", "The remaining notes are on the crystal's structure and ground state.", "The gap of a halide in r²SCAN+rVV10 is typically 25 to 35% too narrow, by our tests."], "caution": "The crystal's structure or ground state is in some doubt; see the notes after the results.", "values": {"refractive_index_at_long_wavelengths": 1.84, "electronic_permittivity": 3.4, "refractive_index_at_589_nm": 1.9, "refractive_index_at_589_nm_by_polarisation": {"along b": 1.88, "at 35° from a": 1.88, "at 37° from c": 1.94}, "birefringence_at_long_wavelengths": 0.054, "birefringence_at_589_nm": 0.062, "abbe_number": 22, "onset_of_direct_absorption_at_1_per_μm_eV": 4.1, "onset_above_band_gap_eV": 0.04, "onset_of_direct_absorption_at_10_per_μm_eV": 4.25, "direct_absorption_at_589_nm_per_μm": 0, "efficiency_of_an_ideal_solar_cell_0.5_μm_thick_by_direct_absorption_percent": 0.0}, "structure": {"cell": {"a": 10.529, "b": 7.582, "c": 10.308, "beta": 92.72}, "sites": [["K", "2a", 0, 0, 0], ["Ga", "2c", 0, 0, 0.5], ["Ga", "4i", 0.4188, 0, 0.7421], ["Br", "4i", 0.2974, 0, 0.5476], ["Br", "4i", 0.3151, 0, 0.937], ["Br", "8j", 0.0503, 0.2493, 0.743]], "relaxed_in": "r²SCAN+rVV10", "starting_structure": "a calculated one from the Alexandria database"}, "ground_state": {"method": "r²SCAN+rVV10", "program": "dft", "energy_above_hull_meV_per_atom": 48, "magnetic_order": "none"}, "notes_on_the_results": {"notes": ["Every transition is moved up by 0.64 eV, which makes the least direct gap 4.10 eV, as in HSE06. The band gap in HSE06 is 4.06 eV, and without phonons nothing is absorbed between the two.", "The transition across r²SCAN+rVV10's least direct gap, at a point near k = (0.25, 0, 0.25), is allowed: its Kane energy 2|p|²/m is 1.46 eV, as a mean over polarisations.", "Some polarisation reaches 1 per μm at 4.10 eV, and at 4.52 eV all of them do, a spread of 0.43 eV. The first polarisation lies at 35° from a and the last along b, 90° apart.", "Up to 11 eV, the mean ε₂, smoothed by 0.1 eV, has peaks of 1.0 at 4.5 eV, 4.9 at 6.1 eV, 4.0 at 7.7 eV and 4.2 at 8.5 eV.", "The remaining notes are on the crystal's structure and ground state.", "The crystal's relaxation moved far from the starting structure."]}, "run_times": {"this_property": ["HSE06 single point with band energies (12 atoms, 16 k-points, bands at 6 k-points): 25 s on 16 vCPUs (Intel Xeon).", "r²SCAN+rVV10 single point with independent-particle optics (12 atoms, 48 k-points, 24-point k-mesh for the optics, 123 bands, k·p interpolation between the k-points): 1.7 min on 4 vCPUs (Intel Xeon).", "r²SCAN+rVV10 single point with independent-particle optics (12 atoms, 48 k-points, 1 k-point for the optics, 29 empty bands): 57 s on 4 vCPUs (Intel Xeon).", "Together these used 17 vCPU-minutes."]}}